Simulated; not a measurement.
{"formula": "SmCo(SeO3)2Cl", "space_group": "P-1", "property": "refractive index and optical absorption", "method": {"name": "r²SCAN+U by independent particles, moved to HSE06's gap, without excitons, local fields, phonons or spin–orbit coupling", "program": "our DFT code", "known_error": "We have no test on magnets or with 4f electrons held in the core, and in our tests on 54 other crystals with direct gaps over 1.2 eV, it missed the refractive index measured below the gap by 3% on average."}, "notes": ["In a magnet one shift for all transitions is crude, and those within an ion's own shell, which colour many such crystals, are missing. The 4f electrons of Sm are held in the core, so every transition from or to them is missing, and the real crystal can absorb light below these onsets.", "The onsets share the error of HSE06's gap. In our tests on 44 magnetic insulators of 3d metals, HSE06 missed the measured gap, mostly an edge of absorption, by 0.7 eV on average, and was usually too wide.", "Coordinates of k are in the reciprocal axes of the conventional cell.", "The remaining notes are on the crystal's structure and ground state.", "Sm is calculated as trivalent, with its 4f electrons held in the core, so their moment and levels are left out. Its PAW file is pslibrary's, regenerated with an added f projector that was set by agreement with VASP.", "Sm's empty 4f level may really lie below the conduction band, and narrow the gap.", "In our tests on oxides, the gap in r²SCAN with a U missed measured ones by 0.5 eV on average, and was about as often too wide as too narrow.", "r²SCAN+U can choose the wrong magnetic order, or give one to a crystal that really has none."], "structure": {"cell": {"a": 7.15, "b": 8.906, "c": 11.967, "alpha": 97.44, "beta": 105.58, "gamma": 107.89}, "sites": [["Sm", "2i", 0.1675, 0.3812, 0.4343], ["Sm", "2i", 0.1822, 0.9026, 0.9363], ["Co", "2i", 0.0787, 0.6146, 0.1557], ["Co", "2i", 0.0964, 0.1016, 0.654], ["Se", "2i", 0.2456, 0.0152, 0.2513], ["Se", "2i", 0.2679, 0.6037, 0.7413], ["Se", "2i", 0.463, 0.7336, 0.4101], ["Se", "2i", 0.4814, 0.2556, 0.9241], ["Cl", "2i", 0.1342, 0.3751, 0.0508], ["Cl", "2i", 0.1613, 0.8888, 0.5331], ["O", "2i", 0.0974, 0.4952, 0.6029], ["O", "2i", 0.1044, 0.8284, 0.2638], ["O", "2i", 0.1132, 0.0153, 0.109], ["O", "2i", 0.1317, 0.1145, 0.3271], ["O", "2i", 0.1244, 0.7252, 0.7579], ["O", "2i", 0.2111, 0.4855, 0.8346], ["O", "2i", 0.2697, 0.5709, 0.3061], ["O", "2i", 0.2806, 0.099, 0.8185], ["O", "2i", 0.31, 0.7759, 0.1053], ["O", "2i", 0.3148, 0.2827, 0.613], ["O", "2i", 0.4717, 0.6421, 0.527], ["O", "2i", 0.4866, 0.1527, 0.0362]], "relaxed_in": "r²SCAN+U (U = 2.3 eV on Co)", "starting_structure": "a measured one from the Crystallography Open Database"}, "values": {"refractive_index_at_long_wavelengths": 1.87, "electronic_permittivity": 3.5, "refractive_index_at_589_nm": 1.9, "refractive_index_at_589_nm_by_polarisation": {"at 10° from b": 1.88, "nearly perpendicular to the bc plane": 1.9, "at 7° from c": 1.94}, "birefringence_at_long_wavelengths": 0.051, "birefringence_at_589_nm": 0.055, "abbe_number": 39, "onset_of_direct_absorption_at_1_per_μm_eV": 4.85, "onset_above_band_gap_eV": 0.3, "onset_of_direct_absorption_at_10_per_μm_eV": 5.88, "direct_absorption_at_589_nm_per_μm": 0, "efficiency_of_an_ideal_solar_cell_0.5_μm_thick_by_direct_absorption_percent": 0.0}, "ground_state": {"method": "r²SCAN+U", "program": "our DFT code", "energy_above_hull_meV_per_atom": 0, "magnetic_order_without_4f_moments": "ferrimagnetic"}, "notes_on_the_results": {"notes": ["Every transition is moved up by 1.14 eV, which makes the least direct gap 4.72 eV, as in HSE06. The band gap in HSE06 is 4.55 eV, and without a phonon or the flip of a spin nothing is absorbed between the two.", "The transition across r²SCAN+U's least direct gap, at the zone-boundary point k = (0.5, −0.5, 0), is forbidden or nearly so: its Kane energy 2|p|²/m is under 0.01 eV. The first transition at that point whose mean Kane energy is 1 eV or more lies 1.28 eV higher.", "Some polarisation reaches 1 per μm at 4.78 eV, and each has done so by 5.02 eV. But they don't all reach it at once until 5.36 eV.", "Up to 12 eV, the mean ε₂, smoothed by 0.1 eV, has a peak of 3.8 at 9.7 eV.", "The remaining notes are on the crystal's structure and ground state.", "Its opposed Co moments are equal, as in an antiferromagnet, and it counts as ferrimagnetic only because no symmetry relates their sites."]}, "run_times": {"this_property": ["Our DFT code, HSE06 single point with band energies (44 atoms, 12 k-points, bands at 9 k-points, spin-polarised): 34 min on 32 vCPUs (AMD EPYC).", "Our DFT code, r²SCAN+U single point with independent-particle optics (44 atoms, 72 k-points, 386 bands, k·p interpolation between the k-points, spin-polarised): 5.8 min on 16 vCPUs (AMD EPYC).", "Our DFT code, r²SCAN+U single point with independent-particle optics (44 atoms, 72 k-points, 1 k-point for the optics, 119 empty bands, spin-polarised): 9.8 min on 16 vCPUs (AMD EPYC).", "Together these used 22 vCPU-hours."]}}